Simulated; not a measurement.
{"formula": "KCuZrTeSe2", "space_group": "Cmcm", "property": "band gap", "method": {"name": "HSE06, without phonons or spin–orbit coupling, but for the values that name the coupling", "program": "dft", "known_error": "In our tests on nine compounds of Cu with an early transition metal, HSE06 was usually too wide, by 0.3 eV on average, and in two such oxides of Ag it was within 0.25."}, "notes": ["The change that spin–orbit coupling makes to the gap is from HSE06 made self-consistent with it."], "caution": "Some of these results are doubtful; see the notes after them.", "values": {"band_gap_eV": 0.43, "gap_type": "direct", "valence_top_at": "Γ", "conduction_bottom_at": "Γ", "least_direct_gap_eV": 0.43, "band_gap_with_spin_orbit_eV": 0.33, "least_direct_gap_with_spin_orbit_eV": 0.33}, "structure": {"cell": {"a": 3.939, "b": 15.165, "c": 10.554}, "sites": [["K", "4c", 0, 0.2296, 0.25], ["Cu", "4c", 0, 0.5266, 0.25], ["Zr", "4a", 0, 0, 0], ["Te", "4c", 0, 0.9162, 0.25], ["Se", "8f", 0, 0.3842, 0.5616]], "relaxed_in": "r²SCAN+rVV10", "starting_structure": "a calculated one from the Open Quantum Materials Database"}, "ground_state": {"method": "r²SCAN+rVV10", "program": "dft", "energy_above_hull_meV_per_atom": 17, "band_gap_eV": 0.05, "band_gap_with_spin_orbit_eV": 0.0, "magnetic_order": "none"}, "notes_on_the_results": {"notes": ["In so narrow a gap the coupling may have inverted the bands, which this calculation doesn't check.", "The remaining notes are on the crystal's structure and ground state.", "Spin–orbit coupling takes the ground state's density of states at the Fermi level from 0.00 to 0.04 per eV per atom."]}, "run_times": {"this_property": ["HSE06 single point with band energies, 6 runs (12 atoms): from 16 s (20 k-points, bands at 5 k-points) to 83 s (81 k-points, bands at 4 k-points) on 16 vCPUs, summing to 4.6 min.", "HSE06 single point, 3 runs (12 atoms): from 17 s (20 k-points) to 52 s (81 k-points) on 16 vCPUs (Intel Xeon), summing to 1.9 min.", "HSE06+SOC single point (12 atoms, 48 k-points): 2.9 min on 32 vCPUs (Intel Xeon).", "HSE06+SOC single point with band energies (12 atoms, 48 k-points, bands at 4 k-points): 13 min on 16 vCPUs (Intel Xeon).", "Together these used 6.7 vCPU-hours."]}}